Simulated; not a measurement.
{"formula": "Tl4USe5", "space_group": "I4/m", "property": "orbital make-up of the electronic states", "method": {"name": "r²SCAN+rVV10, with Löwdin's projections of the states", "program": "our DFT code", "known_error": "In our tests on 61 crystals, our DFT code and VASP agreed within 0.05 eV on a centre and 1 point on a share nine times in ten, but another choice of orbitals often changes a share by 10 to 60% of itself, and typically moves a centre by 0.1 eV, or by 0.3 for an early metal's d and 0.7 for a metal's p."}, "notes": ["Our DFT code projects the states on free atoms' orbitals, made orthogonal by Löwdin's method, and our own script averages over energy, so counts and shares are approximate.", "A shell's centre is the mean energy of the middle 80% of its filled states, over all its element's atoms, and its marks are the means around their 10% and 90% points. Its count includes its share of the bonds, so a formally empty shell has one too.", "Energies are from the valence-band top, and states are counted down to −12 eV, or −17 for Tl 6s, Tl 6p, U 6d and Se 4p. A shell may have gaps between its marks, so its centre is a mean and needn't be a level. Weight in a distant band can pull a mark far out, and the centre too.", "In reality the 5f states of U are much changed by spin–orbit coupling and by correlation, which are left out, so their figures are only a rough guide.", "The shares of the highest filled and the lowest empty state are means over any states that are degenerate with them. Those within 0.3 eV can differ, since a flatter band nearby can outweigh that state.", "The rest of the states lies in shells that aren't named, such as most elements' outer s, or in no orbital, as between the atoms. Most metals' empty p shells aren't projected on, so their neighbours' counts and shares take in part of that weight.", "The d shell of U is wide enough to take in part of the neighbours' states, so its weight in the filled states can be too high.", "These states are calculated without spin–orbit coupling, which would split Se 4p and Tl 6p.", "The remaining notes are on the crystal's structure and ground state.", "Without spin–orbit coupling, a narrow gap in r²SCAN+rVV10 of a compound of Sb, Te, Hg or Tl can be too wide as well as too narrow.", "With spin–orbit coupling a gap in r²SCAN+rVV10 is usually too narrow, so it needn't be nearer the real one than the gap without."], "values": {"filled_shells": {"Tl 6s": {"electrons_per_atom": 1.8, "centre_eV": -4.08, "lower_mark_eV": -5.7, "upper_mark_eV": -0.5}, "Tl 6p": {"electrons_per_atom": 1.0, "centre_eV": null, "lower_mark_eV": null, "upper_mark_eV": -1.0}, "U 6d": {"electrons_per_atom": 2.8, "centre_eV": null, "lower_mark_eV": null, "upper_mark_eV": -0.8}, "U 5f": {"electrons_per_atom": 2.8, "centre_eV": -0.91, "lower_mark_eV": -2.1, "upper_mark_eV": -0.2}, "Se 4p": {"electrons_per_atom": 4.3, "centre_eV": -1.79, "lower_mark_eV": -4.1, "upper_mark_eV": -0.4}}, "shares_within_0.3_eV_of_the_valence_band_top_percent": {"Se 4p": 56, "U 5f": 18, "Tl 6s": 17, "U 6d": 4, "Tl 6p": 3, "the rest": 2}, "shares_within_0.3_eV_of_the_conduction_band_bottom_percent": {"U 5f": 93, "Se 4p": 4, "Tl 6p": 2, "the rest": 1}, "shares_of_the_highest_filled_state_percent": {"Se 4p": 63, "Tl 6s": 20, "U 6d": 7, "U 5f": 7, "Tl 6p": 1, "the rest": 1}, "shares_of_the_lowest_empty_state_percent": {"U 5f": 99, "Tl 6p": 1}}, "structure": {"cell": {"a": 9.928, "c": 5.963}, "sites": [["Tl", "8h", 0.1801, 0.4208, 0], ["U", "2a", 0, 0, 0], ["Se", "2b", 0, 0, 0.5], ["Se", "8h", 0.1121, 0.7596, 0]], "relaxed_in": "r²SCAN+rVV10", "starting_structure": "a calculated one from the Open Quantum Materials Database"}, "ground_state": {"method": "r²SCAN+rVV10", "program": "our DFT code", "energy_above_hull_meV_per_atom": 53, "magnetic_order": "none"}, "notes_on_the_results": {"notes": ["Part of Tl 6p lies far down, among the s bands, which pull its lower mark down to −12.1 eV, and can pull its centre too, which comes out at −3.85 eV, so neither is given as a value.", "Part of U 6d lies far down, among the s bands, which pull its lower mark down to −12.3 eV, and can pull its centre too, which comes out at −3.86 eV, so neither is given as a value.", "The remaining notes are on the crystal's structure and ground state.", "The crystal's relaxation began in space group I4 with 10 atoms in the primitive cell, and ended within 0.03 Å of the higher symmetry of space group I4/m."]}, "run_times": {"this_property": ["Our DFT code, r²SCAN+rVV10 single point with density of states (10 atoms, 6×6×6 k-mesh, 11×11×11 k-mesh for the density of states): 87 s on 16 vCPUs (Intel Xeon)."]}}